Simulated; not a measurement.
{"formula": "C12H12CuN12", "space_group": "C2/c", "property": "magnetic ground state among collinear orders", "method": {"name": "r²SCAN+rVV10", "program": "dft", "known_error": "On insulators without a U in our tests, it told rightly whether a magnet has a net moment or is an antiferromagnet in 124 of 135, missed measured ordered moments by 0.4 μB on average, and gave an order to 9 of 22 that really have none. Its competing phases and elements may have used any of our builds. Put on one zero, their energies agreed within 0.13 meV per atom in nine of ten, but about one magnetic run in fifty ended in another state."}, "notes": ["The moments are spins alone, and a site's is that within a sphere whose radius is about 0.4 of its atom's shortest bond.", "A label such as N1 counts that element's sites, in the structure's order.", "r²SCAN makes azides too stable beside N₂. So an azide can seem stable though the real one would release energy by giving off N₂.", "Without a U, the gap in r²SCAN+rVV10 of a compound with moments on an open d shell can be several times too narrow."], "caution": "Some of these results are doubtful; see the notes after them.", "structure": {"cell": {"a": 23.596, "b": 3.89, "c": 15.502, "beta": 94.4}, "sites": [["Cu", "4e", 0, 0.5036, 0.25], ["C", "8f", 0.0893, -0.1532, 0.6543], ["C", "8f", 0.1245, 0.3586, 0.2737], ["C", "8f", 0.1786, 0.1329, 0.6103], ["C", "8f", 0.1982, 0.1183, 0.966], ["C", "8f", 0.2148, 0.0735, 0.0535], ["C", "8f", 0.2333, 0.2935, 0.9129], ["N", "8f", 0.0248, 0.3194, 0.8633], ["N", "8f", 0.0453, 0.4776, 0.9237], ["N", "8f", 0.066, 0.6214, 0.9834], ["N", "8f", 0.0754, 0.3359, 0.2224], ["N", "8f", 0.1443, -0.0735, 0.6656], ["N", "8f", 0.1676, 0.2026, 0.2415], ["H", "8f", 0.0613, -0.0711, 0.5998], ["H", "8f", 0.128, 0.4914, 0.3349], ["H", "8f", 0.1489, 0.2931, 0.5709], ["H", "8f", 0.158, 0.0117, 0.9398], ["H", "8f", 0.2054, 0.2934, 0.6542], ["H", "8f", 0.2209, 0.3252, 0.8446]], "relaxed_in": "r²SCAN+rVV10", "starting_structure": "a measured one from the Crystallography Open Database"}, "values": {"magnetic_order": "antiferromagnetic", "kind_of_order_is_decided_in_this_method": true, "net_moment_μB_per_formula_unit": 0.0, "site_moments_μB": {"Cu": [0.53, -0.53], "N1": [0.03, -0.03], "N3": [0.04, -0.04], "N4": [0.03, -0.03]}, "list_of_orders": [{"order": "the ground state's order (spins opposed in all of the Cu–Cu pairs at 3.89 Å, none at 7.75 Å and half at 11.96 Å)", "energy_meV_per_magnetic_atom": -1.2}, {"order": "spins opposed in all of the Cu–Cu pairs at 3.89 Å, half at 7.75 Å and half at 11.96 Å", "energy_meV_per_magnetic_atom": -1.2}, {"order": "spins opposed in all of the Cu–Cu pairs at 3.89 Å, all at 7.75 Å and half at 11.96 Å", "energy_meV_per_magnetic_atom": -1.1}, {"order": "spins opposed in none of the Cu–Cu pairs at 3.89 Å, none at 7.75 Å and all at 11.96 Å", "energy_meV_per_magnetic_atom": 0.0}, {"order": "parallel spins", "energy_meV_per_magnetic_atom": 0}]}, "ground_state": {"method": "r²SCAN+rVV10", "program": "dft", "energy_above_hull_meV_per_atom": 306}, "notes_on_the_results": {"notes": ["By their coarse meshes of k-points, the list's energies can be several meV off.", "The crystal's relaxation moved far from the starting structure.", "Its cell's b ends 10% shorter than in the measured structure from which it began. The calculation leaves out thermal and zero-point expansion.", "Spins are opposed in all of the Cu–Cu pairs at 3.89 Å. The spins form alternating (110) layers, 3.8 Å apart.", "This is the lowest state found from 15 collinear starts. The list's distances and energies, per Cu, are from rougher runs with fewer k-points, on the structure relaxed from parallel spins. With the full k-points, and relaxed only where that promised a gain, this state lies 1.2 meV per Cu below parallel spins. Relaxing this order promised next to no gain, so its structure is the one to which the parallel start relaxed. The list leaves out further states, from +0.1 up."]}}